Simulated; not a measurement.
{"step": "CH* → C* + H*", "face": "tetragonal MoSi₂(112)", "about": "Part of a network of reactions for the thermal atomic layer deposition of MoSi2 on itself. The slab was cut from the crystal at rev-vdW-DF2's lattice (a = 3.215, c = 7.867 Å), and is 8.3 Å thick, with its lowest 57% of atoms held and Si outermost. In rev-vdW-DF2 it had the lowest surface energy of 19 endings of 9 low-index faces that aren't polar, each in its smallest cell, at chemical potentials midway between those of the film's equilibria with its two neighbouring solids. In rev-vdW-DF2's tests of this slab with Cl, CO and an adatom, a finer k-mesh than the energies' moved an energy of adsorption by up to 0.02 eV (1.8%), a wider cell (where the site was the same) by 0.03 eV (2.3%), and more held layers by 0.09 eV (7.4%), where the percentages are of those energies' mean size. Its outer atoms shift off their symmetric places, in patterns that lie within 0.02 eV a cell of one another. The film is taken to be this form of the crystal, though it may grow in another, or be amorphous.", "method": "Plane-wave PAW DFT in our DFT code. rev-vdW-DF2 made the structures and vibrations, from starts that learned potentials proposed, and r²SCAN+rVV10, optB88-vdW and RPBE are single points on those structures. optB88-vdW is close kin to rev-vdW-DF2, so their agreement shows little, and RPBE has no dispersion, so it binds large fragments too weakly. A star marks what is adsorbed. Each fragment is alone in its cell on a clean face, where a film that grows is crowded and rough. Energies are electronic, with no zero-point energy unless they say so. The slab is Mo24Si60, with its lowest 48 atoms held, in a cell of 1.24 nm² by 22.5 Å, with a dipole correction. Its k-mesh is 2×2 shifted for structures and 3×3 for energies, which are extrapolated from a Gaussian smearing of 0.2 eV. Each energy had a search for lower electronic states. rev-vdW-DF2's also tested for a magnet, and the other methods have spin only where it found one. Wavenumbers are with the slab held still, so by the reduced mass the stretch of a bond to one of its atoms is too low, by up to about half where that atom is much the lighter. Reactants and products are each at their lowest found, and apart, from runs that aren't among those timed here. Atoms count as bonded within 1.22 times the sum of their covalent radii plus 0.1 Å, and hollows of different stacking aren't told apart.", "search": "The learned potential PET-MAD began 18 scans and 40 guesses with the bonds half made, and refined the lowest, which it also tried at 24 other places. Another learned potential climbed from 32 copies of the lowest tops. DFT tried 1 of the lowest paths, and a lower one may exist. Moves between sites and conformers are taken to be faster than the step. One calculator jumped between all these structures, which is the likely cause of any warning on its trajectory's energy.", "known_errors": ["Against 15 barriers of small molecules on Ru, Rh, Ir and NiAl, derived from measurements (three are those of functionals that match molecular beams, one of them RPBE), the mean absolute error was 0.41 eV (46% of the mean size) in rev-vdW-DF2, 0.50 (55%) in r²SCAN+rVV10, 0.35 (39%) in optB88-vdW and 0.16 (18%) in RPBE. On average rev-vdW-DF2 put the 7 from the gas 0.56 eV (77%) too low, the 5 splittings on the surface 0.29 eV (31%) too low and the 3 recombinations 0.28 eV (22%) too high. In rev-vdW-DF2, 29 differences between them of over 0.2 eV (0.87 on average) were 58% off, and 86% had the right sign. So rev-vdW-DF2 missed our pass mark (0.2 eV and 25%, with differences under 50% off and 85% right in sign). RPBE met it. Trends between faces are barely tested. No measured case had a halogen, a precursor or a large ligand, or was on Mo or a silicide.", "A random 162 steps were searched again on PET-MAD alone, about three times as hard and from another seed. In rev-vdW-DF2 its top was over 0.1 eV lower (about 14% of a typical barrier) in 24, and that much higher in 11. Only 10 of the lower ones were converged saddles that lead to the products, and those were at most 0.5 eV lower.", "As a test of the program alone, VASP made r²SCAN+rVV10 single points on the same structures for 1099 steps of smaller fragments without spin. Its barriers differed from our DFT code's by a mean 0.004 eV (0.6% of their mean size), and by at most 0.03."], "outcome": "The top is a saddle that was converged on DFT's forces, with a negative curvature along its mode. DFT relaxations from its two sides gave the structures before and after it. Those could stop at 0.05 eV/Å, so either may be a shelf and no true minimum.", "top_above_the_reactants_eV": {"rev-vdW-DF2": 1.88, "r²SCAN+rVV10": 1.99, "optB88-vdW": 1.9, "RPBE": 1.91, "range": "0.11 eV, 6% of their mean size (0.11 eV without RPBE)"}, "reaction_energy_eV": {"rev-vdW-DF2": 0.95, "r²SCAN+rVV10": 1.02, "optB88-vdW": 0.9, "RPBE": 0.94, "range": "0.12 eV, 13% of their mean size (0.12 eV without RPBE)", "signs": "agree"}, "rates": {"about": "By transition-state theory, at kT/h over the highest in free energy of the top and the two sides, with no tunnelling, diffusion or count of equivalent paths. Where two fragments meet, a constant is per site, and is to be multiplied by both coverages. The adsorbate's atoms vibrate harmonically on a rigid slab, with imaginary modes and those under 50 cm⁻¹ raised to that, which understates the entropy of what is loosely bound.", "°C": [200, 300, 400], "forward": {"rev-vdW-DF2_zero_point_change_to_the_top_eV": -0.16, "rev-vdW-DF2_prefactor_over_the_top_at_300_°C_per_s": "1.1e+13", "log10_rate_constant_per_s": {"rev-vdW-DF2": [-5.3, -2.1, 0.2], "r²SCAN+rVV10": [-6.5, -3.0, -0.6], "optB88-vdW": [-5.6, -2.3, 0.0], "RPBE": [-5.6, -2.3, 0.0], "range": [1.2, 0.9, 0.8], "range_without_RPBE": [1.2, 0.9, 0.8]}}, "backward": {"rev-vdW-DF2_zero_point_change_to_the_top_eV": -0.08, "rev-vdW-DF2_prefactor_over_the_top_at_300_°C_per_s": "9.0e+12", "log10_rate_constant_per_s": {"rev-vdW-DF2": [3.8, 5.4, 6.6], "r²SCAN+rVV10": [3.4, 5.1, 6.3], "optB88-vdW": [3.0, 4.8, 6.0], "RPBE": [3.4, 5.1, 6.3], "range": [0.8, 0.6, 0.6], "range_without_RPBE": [0.8, 0.6, 0.6]}}}, "in_rev-vdW-DF2": {"apart": {"CH*": "C to 1 Mo and 2 Si", "C*": "C to 1 Mo and 2 Si", "H*": "H to 1 Si"}, "along_the_path": {"before": {"eV_against_the_top_on_the_structures_mesh": -1.88, "parting_C1–H2_Å": 1.09, "bonded": "C to 1 Mo and 2 Si"}, "top": {"eV_against_the_top_on_the_structures_mesh": 0.0, "parting_C1–H2_Å": 1.83, "bonded": "C to 1 Mo and 2 Si; H to 1 Mo and 1 Si"}, "after": {"eV_against_the_top_on_the_structures_mesh": -0.92, "parting_C1–H2_Å": 3.57, "bonded": "C to 1 Mo and 2 Si; H to 1 Si"}}, "at_the_top": {"bonds_to_the_slab_Å": {"C1–Si(s)": [1.79, 1.81], "C1–Mo(s)": [2.23], "H2–Si(s)": [1.79], "H2–Mo(s)": [1.91]}, "bader_charge_e": -2.12, "bader_charges_e": {"C1": -1.92, "H2": -0.2}, "work_function_eV": {"clean": 4.58, "with_it": 4.63}, "d_band_centre_of_the_bonded_atoms_when_clean_eV": -0.28, "largest_move_of_a_slab_atom_Å": 0.52, "wavenumbers_cm-1": "877i 351 520 642 797 1258", "structure_Å": "C1 0.00 0.00 0.58; H2 -0.72 -1.68 0.65; Mo(s) -0.07 -1.43 -1.13; Si(s) -1.07 1.06 -0.38; Si(s) 1.77 0.09 0.18; Si(s) -1.90 -2.85 -0.03"}}, "doubts": ["Some of these results are doubtful; see the notes after them."], "notes_on_the_results": {"doubts": ["CH* moves distant atoms of the slab by up to 0.46 Å, so its energy may include a change of the face itself.", "C* moves distant atoms of the slab by up to 0.43 Å, so its energy may include a change of the face itself.", "The top moves distant atoms of the slab by up to 0.52 Å, so its energy may include a change of the face itself."]}, "run_times": ["a search for a fragment's poses with the learned potential PET-MAD (86 atoms): 176 s on 16 vCPUs (AMD EPYC).", "a search for a step's saddles with the learned potential PET-MAD (86 atoms): 976 s on 16 vCPUs (AMD EPYC).", "rev-vdW-DF2 search for a saddle and its ends in our DFT code, with the learned potential PET-MAD choosing the steps (86 atoms): 421 s on 16 vCPUs (AMD EPYC).", "rev-vdW-DF2 relaxation of a slab in our DFT code (84 atoms): 23 s on 16 vCPUs (AMD EPYC).", "rev-vdW-DF2 single point on a slab in our DFT code, with a search for lower electronic states, 3 runs (84 to 86 atoms): 14 to 212 s each on 16 vCPUs (AMD EPYC).", "r²SCAN+rVV10 single point on a slab in our DFT code, with a search for lower electronic states, 2 runs (84 to 86 atoms): 67 to 123 s each on 16 vCPUs (AMD EPYC).", "optB88-vdW single point on a slab in our DFT code, with a search for lower electronic states, 2 runs (84 to 86 atoms): 36 to 50 s each on 16 vCPUs (AMD EPYC).", "RPBE single point on a slab in our DFT code, with a search for lower electronic states, 2 runs (84 to 86 atoms): 15 to 30 s each on 16 vCPUs (AMD EPYC).", "searches for saddles and their ends with a learned potential, and not DFT (86 atoms): 10 s on one shared H100.", "rev-vdW-DF2 force constants of an adsorbate by finite differences in our DFT code (86 atoms): 184 s on 16 vCPUs (AMD EPYC)."]}